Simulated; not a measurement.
{"formula": "Mn2GaSe4", "space_group": "Fd-3m", "property": "magnetocrystalline anisotropy and orbital moments", "method": {"name": "r²SCAN with spin–orbit coupling, by second variation with a local stand-in for r²SCAN's exchange–correlation kernel in the spins' response", "program": "dft", "known_error": "We haven't tested its orbital moments against measurements."}, "notes": ["Orbital moments are means over a site's atoms, within atomic spheres, in second variation, and positive where parallel to the atom's spin.", "The finest k-mesh has 125 points, with 172 empty bands and a smearing of 0.1 eV.", "The remaining notes are on the crystal's structure and ground state.", "Without a U, r²SCAN can turn an insulating sulfide or selenide with moments into a metal, as r²SCAN did GaV₄S₈ in our tests, though most such metals had no gap in HSE06 either.", "r²SCAN can give a metal moments that are too large, or that the real one lacks, and can choose the wrong order."], "values": {"anisotropy_constant_MJ_per_m3": null, "spin_magnetisation_T": 0.67, "orbital_moments_μB": {"spins along a": {"Mn": 0.013, "Se": 0.008}}}, "structure": {"origin_choice": 2, "cell": {"a": 10.759}, "sites": [["Mn", "16c", 0, 0, 0], ["Ga", "8b", 0.375, 0.375, 0.375], ["Se", "32e", 0.2439, 0.2439, 0.2439]], "relaxed_in": "r²SCAN", "starting_structure": "a calculated one from the Alexandria database"}, "ground_state": {"method": "r²SCAN", "program": "dft", "energy_above_hull_meV_per_atom": 35, "magnetic_order": "ferromagnetic"}, "notes_on_the_results": {"notes": ["Spin–orbit coupling is added to the collinear state by second variation. In r²SCAN the spin moments within atomic spheres are Mn 4.19, Ga 0.06 μB.", "The crystal and its order are cubic, so to second order in the coupling no direction is favoured. The fourth-order constant that is left isn't calculated. In a metal it is usually some hundredths of a MJ/m³, but can be much more where an atom has a large orbital moment."]}, "run_times": {"this_property": ["r²SCAN single point with force-theorem magnetic anisotropy (14 atoms, 5×5×5 k-mesh, spin-polarised): 2.5 min on 4 vCPUs (Intel Xeon)."]}}